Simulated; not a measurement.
{"formula": "SnS", "space_group": "Pnma", "property": "spin–orbit splittings at the band edges", "method": {"name": "r²SCAN with spin–orbit coupling", "program": "dft", "known_error": "In our tests on 11 semiconductors with no atom heavier than tellurium, r²SCAN's split-off energies were typically 5% under the measured ones (in Carrier and Wei, arXiv:cond-mat/0403409), while its gaps are usually too narrow, and its spin splittings have had only one test against measurement (Sakano et al., arXiv:1205.3005)."}, "notes": ["The bands, and so the gap, were made self-consistent with spin–orbit coupling, with no atom moved.", "The crystal has an inversion, which with time reversal keeps every level twofold, so no band's spins are split.", "Coordinates of k are in the reciprocal axes of the conventional cell."], "caution": "The crystal's structure or ground state is in some doubt; see the notes after the results.", "structure": {"cell": {"a": 11.177, "b": 3.956, "c": 4.444}, "sites": [["Sn", "4c", 0.1186, 0.25, 0.1289], ["S", "4c", 0.3501, 0.25, 0.0154]], "relaxed_in": "r²SCAN+rVV10", "starting_structure": "a measured one from the Crystallography Open Database"}, "values": {"r²SCAN_gap_without_the_coupling_eV": 1.0, "r²SCAN_gap_with_the_coupling_eV": 0.98, "valence_top_at": "near k = (0, 0, 0.45)", "conduction_bottom_at": "near k = (0, 0.32, 0)", "valence_spin_splitting_meV": 0, "valence_spin_splitting_coefficient_α_eV_Å": 0, "conduction_spin_splitting_meV": 0, "conduction_spin_splitting_coefficient_α_eV_Å": 0}, "measured": ["The measured band gap is 1.16 eV, an indirect gap, at 20 K, by optical absorption, on a single crystal, taken here to be of the form with space group Pnma (Tołłoczko et al., arXiv:2409.17412, 2024).", "A measured gap includes the effects of vibrations and of spin–orbit coupling, which usually narrow it, and an optical one is lower again by the exciton's binding. Where the gap is indirect, a value that isn't said to be direct or indirect may be the lowest direct gap.", "Measured: band gap 1.06 eV (single crystal, XPS and inverse photoemission).", "Measured: band gap 1.01 eV (powder, diffuse reflectance spectroscopy).", "Measured: band gap 1.09 eV (300 K, indirect)."], "ground_state": {"method": "r²SCAN+rVV10", "program": "dft", "energy_above_hull_meV_per_atom": 0, "magnetic_order": "none"}, "notes_on_the_results": {"notes": ["Without the coupling, neither edge is a threefold level that lies clear of the other bands, so no split-off energy is given.", "The remaining notes are on the crystal's structure and ground state.", "At its size, the gap in r²SCAN+rVV10 is typically 20 to 40% too narrow, by our tests, and can be under half the real one."]}, "run_times": {"this_property": ["r²SCAN single point, 2 runs (8 atoms): 6 s (50 k-points) and 12 s (210 k-points) on 4 vCPUs (AMD EPYC).", "r²SCAN single point with band energies, 4 runs (8 atoms, 50 k-points): from 9 s (bands at 6 k-points) to 16 s (bands at 91 k-points) on 4 vCPUs (AMD EPYC), summing to 50 s.", "r²SCAN+SOC single point with band energies (8 atoms, 50 k-points, with a search for the band edges): 1.9 min on 16 vCPUs (AMD EPYC).", "Together these used 35 vCPU-minutes."]}}